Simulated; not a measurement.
{"formula": "B0.946Ga0.054N", "space_group": "P6_3/mmc", "property": "random alloy", "of": {"alloy": "B1-xGaxN", "x": 0.054}, "method": {"name": "r²SCAN+rVV10 on a special quasirandom cell of 112 atoms, at 0 K and without the entropy of mixing; the gap is HSE06's without spin–orbit coupling, self-consistent on one k-point, plus what a dense mesh adds in the end members, and with degenerate band edges averaged", "program": "The DFT code, and icet 4.0 for the arrangement"}, "notes": ["In our tests two codes' mixing energies differed by up to 1.3 meV per atom, which here would be 0.05 eV in the interaction parameter.", "The cell holds only 3 Ga atoms, so it is a rough stand-in for a random alloy.", "The distances are means over each shared site's 3 nearest atoms in the structure that is given, and leave out any bond that the cell has formed since.", "Our list of phases has no other structure of this formula, so none was compared.", "Coordinates of k are in the reciprocal axes of the conventional cell."], "caution": "Some of these results are doubtful; see the notes after them.", "structure": {"cell": {"a": 2.526, "c": 6.652}, "sites": [[{"B": 0.946, "Ga": 0.054}, "2c", "1/3", "2/3", 0.25], ["N", "2d", "1/3", "2/3", 0.75]], "relaxed_in": "r²SCAN+rVV10", "starting_structure": "one between the relaxed BN and GaN, both begun in the structure of BN, which is a measured one from the Crystallography Open Database"}, "values": {"band_gap_eV": 5.31, "band_gap_with_spin_orbit_eV": 5.31, "gap_type": null, "bowing_at_this_x_eV": null, "end_members_gaps_in_this_structure_eV": {"BN": 5.52}, "mixing_energy_meV_per_atom": 58.5, "interaction_parameter_eV_per_shared_site": 2.307, "formation_energy_eV_per_atom": -1.3, "density_g_per_cm3": 2.53, "volume_Å3_per_atom": 9.19, "volume_above_vegards_law_percent": 2.1, "mean_lengths_of_the_given_structures_bonds_Å": {"B–N": 1.45, "Ga–N": 1.79}}, "ground_state": {"method": "r²SCAN+rVV10", "program": "dft", "energy_above_hull_meV_per_atom": 72}, "notes_on_the_results": {"notes": ["The cell didn't keep the structure that is given, since its layers have bonded to each other (one Ga–N contact between them has closed from 3.33 to 2.06 Å), so its values are those of a distorted form.", "The valence top has only 33% of its weight near k = (0.3, 0.3, 0), unlike an end member's, so the gap counts as neither direct nor indirect. It may be narrower in a larger cell.", "The bowing has no value, since the end members' structures differ too much. Taken as they stand, the gaps would give 6.16 eV.", "That figure is of the gap from near k = (0.3, 0.3, 0) to M, which is 5.52 eV in BN and 7.36 in GaN.", "In the form that it relaxes to, GaN has a gap of 2.74 eV.", "GaN keeps this space group, but differs much from BN in its atoms' places or its cell's shape, and the mixing energy and Vegard's law are taken from that form.", "By a learned potential, GaN would distort in this structure and gain 237 meV per atom. Its energy and volume leave that out, while the alloy's cell was free to distort, so the mixing energy may be too low, and the departure from Vegard's law may be the distortion's.", "Among measured and predicted phases the hull is of BN (P6_3/mmc) and GaN (P6_3mc), and lies 14 meV per atom below those end members.", "The structure is the supercell's average, in BN's symmetry, and the atoms lie up to 0.88 Å from its sites. A learned potential took the relaxation's first steps, and DFT finished it.", "The formation energy is relative to α-rhombohedral B, α-Ga and N₂ molecules."], "on_the_method": {"known_error": "In our tests on crystals other than halides to which it gave 4 to 6 eV, HSE06 missed 14 measured band gaps by 0.4 eV on average, nearly always too narrow, and 28 edges of absorption by as much, either way."}}, "run_times": {"this_property": ["r²SCAN+rVV10 single point, 6 runs (4 atoms): from 3 s (224 k-points) to 5 s (192 k-points, spin-polarised) on 4 vCPUs, summing to 25 s.", "r²SCAN+rVV10 relaxation, 6 runs (4 atoms): from 5 s (180 k-points, 2 steps) to 31 s (324 k-points, 10 steps) on 4 vCPUs, summing to 65 s.", "r²SCAN+rVV10 relaxation (112 atoms, 2×2×2 k-mesh, 7 steps): 45 s on 16 vCPUs (AMD EPYC).", "r²SCAN+rVV10 single point with band energies, 7 runs (4 atoms): from 3 s (28 k-points, bands at 6 k-points) to 5 s (245 k-points, bands at 122 k-points) on 4 vCPUs, summing to 28 s.", "r²SCAN+rVV10 single point with band energies (112 atoms, 1 k-point, bands at 15 k-points): 46 s on 16 vCPUs (AMD EPYC).", "The learned potential PET-MAD, first guess at the structure, which DFT may not use (4 atoms): 23 s on 4 vCPUs (AMD EPYC).", "The learned potential PET-MAD, relaxations of the shaken end members, with the choice of their supercell (112 atoms): 3.3 min on 4 vCPUs (AMD EPYC).", "HSE06 single point with band energies, 4 runs (4 atoms, bands at 6 k-points): from 5 s (192 k-points) to 7 s (28 k-points) on 16 vCPUs (AMD EPYC), summing to 25 s.", "icet and the learned potential PET-MAD, search for a special quasirandom structure, and its relaxation to start DFT from (112 atoms): 3.1 min on 4 vCPUs (Intel Xeon).", "r²SCAN+rVV10+SOC single point with band energies, 2 runs (4 atoms, 28 k-points, bands at 6 k-points): 4 to 5 s each on 4 vCPUs (AMD EPYC).", "HSE06 single point with unfolded bands (112 atoms, 1 k-point, bands at 4 k-points): 6.6 min on 16 vCPUs (AMD EPYC).", "Together these used 2.9 vCPU-hours.", "Its runs, timed or not, include those on its pure end members."]}}